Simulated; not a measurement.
{"formula": "Mg14ZnVO16", "space_group": "P4/mmm", "property": "Bader charges", "method": {"name": "r²SCAN+U (U = 1 eV on V), with Bader's analysis of the density", "program": "our DFT code", "known_error": "In our tests on over 100 crystals, our DFT code's and VASP's mean charges of an element differed by 0.01 e in the median, and by about 0.3 e at most, in perchlorates, where our DFT code's match a calculation with all the electrons."}, "notes": ["Sites are numbered by element in the order of the structure's list, and are given only where an element's atoms differ by 0.05 e or more.", "A Bader charge is not an oxidation state: in a salt it's usually smaller, and in an alloy it also counts how the atoms share the space.", "Our own script averages the atoms' charges, and gives any maximum of the density on a bond between two like atoms of a non-metal or metalloid to those atoms.", "The remaining notes are on the crystal's structure and ground state.", "In our tests on oxides, the gap in r²SCAN with a U missed measured ones by 0.5 eV on average, and was about as often too wide as too narrow.", "r²SCAN+U can choose the wrong magnetic order, or give one to a crystal that really has none."], "values": {"mean_charges_e": {"Mg": 1.74, "Zn": 1.3, "V": 1.45, "O": -1.7}, "charges_of_unlike_sites_e": {"O1": -1.6, "O2": -1.65, "O3": -1.74, "O4": -1.74, "O5": -1.67, "O6": -1.7}, "mean_basin_volumes_Å3": {"Mg": 4.5, "Zn": 8.5, "V": 9.3, "O": 13.7}}, "structure": {"cell": {"a": 8.436, "c": 4.22}, "sites": [["Mg", "2e", 0, 0.5, 0.5], ["Mg", "4k", 0.2494, 0.2494, 0.5], ["Mg", "4l", 0.2499, 0, 0], ["Mg", "4n", 0.249, 0.5, 0], ["Zn", "1b", 0, 0, 0.5], ["V", "1d", 0.5, 0.5, 0.5], ["O", "1a", 0, 0, 0], ["O", "1c", 0.5, 0.5, 0], ["O", "2f", 0, 0.5, 0], ["O", "4j", 0.2499, 0.2499, 0], ["O", "4m", 0.2525, 0, 0.5], ["O", "4o", 0.2454, 0.5, 0.5]], "relaxed_in": "r²SCAN+U (U = 1 eV on V)", "starting_structure": "a calculated one from the Materials Project"}, "ground_state": {"method": "r²SCAN+U", "program": "our DFT code", "energy_above_hull_meV_per_atom": 25, "magnetic_order": "antiferromagnetic"}, "run_times": {"this_property": ["Our DFT code, r²SCAN+U single point with Bader charges (64 atoms, 90 k-points, spin-polarised): 67 s on 16 vCPUs (AMD EPYC)."]}}